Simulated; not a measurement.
{"material": "amorphous SiO₂/largely crystalline HfO₂ with an oxide layer of 75% Sc and 25% Ag", "family": "dipole layers between amorphous silica and largely crystalline hafnia", "design": {"dopant": "Sc", "codopant": "Ag", "share": 25}, "added_cations_1e14_per_cm2": {"Ag": 1.81, "Sc": 5.44}, "method": "Learned potentials made this structure. NEP89 quenched the two films, and PET-MAD relaxed them, and then, with every mass set to 25 u, melted the middle of the stack at 5000 K, held it at 3200 K for 4.5 ps, cooled it to 1400 K in 9 ps and then to 100 K, and relaxed it. r²SCAN at 500 eV (PAW, Γ point, dipole correction) then relaxed it for up to 12 steps, towards 0.12 eV/Å. Atoms tagged 0 stayed where the potentials put them, and those tagged 2 moved as one body. The undoped stacks' and crystalline oxides' values were calculated beforehand in the DFT code, with the same PAW files. A threshold shift is the vacuum step of a blank, which is the same stack with a layer of HfO₂, less this stack's.", "check_against_measurements": "This method missed its check: for six elements, differences between mean shifts were 0.32 V off, where 0.25 was allowed and predicting no change gives 0.44. That supports a large change's direction, and not its size. The other quantities are unchecked. No measured shift was compared for Ag. Measured with Sc alone, in other stacks: −0.05 V for a whole film of its oxide, with fixed charge taken out (Adachi et al., ECS Transactions 11(4), 157, 2007).", "limits": "There is no silicon channel, gate metal or fixed charge, and the layer was put at the interface by hand. The potentials have no explicit long-range electrostatics. PET-MAD's energies favour large dipoles more than r²SCAN's do, so it probably exaggerates differences between layers. The slab's free faces can set its gap. The melt's height is fixed by an assumed volume for each oxide, which the added thickness mostly repeats.", "note": "This is one small glass. Its step scatters from glass to glass by 0.6 to 1.2 V, depending on the layer, so only the mean of many is a prediction. A state's shares are as the DFT code divides it among the atoms, and another division would give other shares.", "zero_of_the_shifts": "The blank only adds HfO₂ to HfO₂, which should shift nothing, yet its vacuum step lies 0.26 ± 0.05 V from that of the stack with no layer, for an unknown cause. So the zero of these shifts is unsure by about that much, and those from the blank were mostly more negative than the measured ones.", "threshold_shift_of_all_cells_V": {"mean": -0.388, "standard_error": 0.074, "cells": 125, "mean_from_the_stack_with_no_layer": -0.122}, "r2SCAN": {"vacuum_step_hafnia_less_silica_eV": -1.462, "slab_gap_eV": 2.722, "highest_filled_state_shares": {"Si": 0.03, "O": 0.38, "Hf": 0.0, "Sc": 0.0, "Ag": 0.6}, "lowest_empty_state_shares": {"Si": 0.01, "O": 0.44, "Hf": 0.32, "Sc": 0.15, "Ag": 0.08}, "threshold_shift_V": -0.56, "largest_force_left_eV_per_angstrom": 0.505, "dopants": {"Ag": {"effective_coordination_number": 4.1, "oxygen_bond_angstrom": 2.388, "share_of_its_oxygens_on_Si": 0.6, "share_of_its_oxygens_on_Hf": 0.5}, "Sc": {"effective_coordination_number": 4.41, "oxygen_bond_angstrom": 2.056, "share_of_its_oxygens_on_Si": 0.46, "share_of_its_oxygens_on_Hf": 0.67}}, "Si_O_Si_bridges": 42, "oxygens_on_one_Si": 12, "O_O_bonds": 0}, "structure_from_the_learned_potentials": {"cell_angstrom": [10.5, 10.5, 29.0], "elements": "Si O O Si O O Si O O O O O O O O O O O Si Si O Si O O O O Si Si O O Si O O Si Si O Si O Si Si O O O O Si Si O O O O O O O Si Si O O O Si Si Si O O Si O O O Si O O O Si O Hf Hf O Hf O O O Hf O O Hf O O O O O O Hf Hf Hf O O O O Hf O Hf Hf O O Hf Hf O O Hf O Hf Hf O Hf O Hf O Hf O O O O O Hf O O Hf O O O Hf O O O O O O O O O O O Hf O Hf O O Sc Ag O O Ag O O Sc O Sc Sc Sc O Sc O O", "tags": "110110010111001001101111011001000100010100000111100100100011011010001010111222122112212221121211222211121221122221121111221122121121211221221112111111111111111111", "positions_angstrom": [[3.944, 9.73, 11.634], [3.47, 6.626, 10.102], [6.627, 9.704, 5.641], [9.3, 0.169, 10.876], [5.665, 5.5, 11.942], [6.718, 4.893, 7.835], [4.509, 2.993, 8.548], [5.886, 2.935, 9.418], [7.6, 8.615, 7.933], [3.626, 3.073, 12.711], [3.002, 5.267, 14.908], [9.237, 7.603, 9.651], [5.556, 5.339, 5.498], [1.045, 4.351, 6.159], [4.28, 9.84, 10.081], [8.348, 3.036, 8.498], [1.243, 9.675, 5.772], [7.577, 4.846, 10.308], [2.479, 7.188, 11.263], [0.204, 8.68, 6.549], [2.73, 8.704, 11.775], [7.872, 0.192, 13.748], [3.563, 0.662, 12.309], [1.101, 7.315, 10.404], [4.457, 6.346, 7.618], [8.771, 0.27, 12.417], [1.999, 6.442, 14.321], [7.862, 9.688, 6.718], [9.864, 2.401, 6.462], [0.262, 3.937, 10.962], [4.021, 10.445, 8.658], [7.293, 3.114, 6.05], [2.915, 6.08, 5.525], [0.582, 2.674, 10.094], [3.371, 5.82, 8.68], [4.822, 3.277, 6.969], [7.117, 3.914, 9.079], [0.058, 9.638, 10.738], [1.555, 5.878, 6.414], [7.035, 6.039, 11.33], [3.652, 4.265, 9.098], [3.831, 10.454, 5.538], [1.917, 5.953, 7.996], [3.85, 1.557, 8.747], [6.113, 4.17, 6.496], [2.5, 2.015, 12.182], [8.045, 9.909, 10.124], [8.158, 6.231, 12.505], [5.274, 9.14, 12.3], [1.891, 1.73, 6.39], [5.171, 9.845, 7.676], [1.97, 1.978, 10.661], [8.015, 0.734, 7.207], [0.844, 2.901, 6.895], [5.475, 8.716, 13.868], [9.223, 9.119, 6.04], [2.683, 10.059, 7.822], [0.941, 3.118, 8.508], [0.149, 8.415, 9.699], [7.807, 8.402, 9.529], [2.395, 0.167, 6.336], [2.564, 6.348, 12.677], [7.054, 9.27, 14.076], [8.362, 2.306, 7.028], [1.292, 1.783, 13.2], [4.749, 7.971, 5.619], [0.517, 7.113, 6.157], [4.431, 6.442, 6.004], [6.849, 7.408, 10.381], [0.293, 8.938, 8.156], [9.86, 1.529, 10.224], [5.069, 9.499, 6.077], [9.468, 2.148, 17.864], [8.282, 2.224, 19.533], [3.193, 2.316, 19.544], [3.775, 9.118, 21.682], [4.892, 7.369, 21.971], [6.257, 0.366, 23.444], [9.868, 7.378, 19.904], [3.774, 5.623, 21.683], [4.89, 0.368, 21.969], [4.287, 5.065, 17.456], [9.514, 0.318, 19.819], [7.556, 9.112, 23.072], [3.775, 2.12, 21.681], [2.291, 7.041, 18.695], [9.025, 5.615, 21.683], [6.302, 2.112, 21.485], [8.7, 0.362, 23.494], [3.925, 9.595, 17.512], [0.204, 0.341, 18.045], [2.307, 9.116, 23.076], [3.662, 5.591, 19.233], [3.451, 3.87, 23.495], [8.666, 7.354, 15.45], [9.514, 2.838, 14.999], [8.7, 3.86, 23.493], [4.89, 3.871, 21.969], [8.705, 7.364, 23.5], [7.552, 2.111, 23.07], [3.562, 3.573, 16.213], [6.99, 0.607, 19.357], [2.217, 7.898, 15.033], [2.304, 2.118, 23.071], [7.622, 2.694, 15.354], [1.008, 3.869, 23.445], [9.027, 9.112, 21.682], [3.251, 8.916, 19.286], [7.452, 3.98, 19.035], [10.144, 7.364, 21.974], [10.14, 3.863, 21.97], [1.056, 9.107, 21.492], [7.555, 5.613, 23.072], [7.635, 4.694, 15.248], [7.984, 9.155, 19.301], [3.456, 7.371, 23.502], [5.529, 0.534, 17.926], [9.382, 9.113, 17.757], [4.132, 2.193, 17.793], [3.234, 1.668, 15.296], [6.303, 9.11, 21.488], [6.263, 7.364, 23.445], [8.958, 5.873, 14.293], [7.452, 7.213, 19.114], [6.258, 3.867, 23.443], [2.304, 5.619, 23.075], [4.521, 7.401, 19.84], [1.052, 2.112, 21.487], [1.423, 1.766, 18.731], [0.456, 3.681, 18.142], [6.303, 5.614, 21.487], [1.383, 9.37, 18.698], [1.053, 5.612, 21.489], [9.826, 3.76, 19.928], [2.137, 4.167, 19.127], [3.451, 0.37, 23.494], [9.024, 2.111, 21.679], [4.191, 0.372, 19.772], [1.013, 7.363, 23.45], [1.009, 0.368, 23.445], [6.639, 1.712, 16.781], [8.55, 5.618, 19.488], [5.264, 7.17, 14.18], [10.141, 0.363, 21.97], [0.452, 5.969, 14.295], [1.03, 0.23, 16.177], [4.644, 1.711, 13.954], [6.448, 5.383, 17.031], [8.719, 0.25, 15.122], [5.145, 3.544, 14.849], [9.942, 5.437, 9.754], [6.84, 1.49, 13.806], [9.991, 5.539, 17.989], [4.613, 5.229, 13.538], [4.513, 3.836, 19.95], [0.802, 1.971, 15.059], [0.394, 7.494, 18.295], [8.098, 9.068, 16.094], [6.76, 9.367, 17.592], [2.843, 9.711, 15.733], [4.58, 9.843, 14.673], [1.501, 3.447, 16.414]]}, "structure_after_r2SCAN": {"cell_angstrom": [10.5, 10.5, 29.0], "elements": "Si O O Si O O Si O O O O O O O O O O O Si Si O Si O O O O Si Si O O Si O O Si Si O Si O Si Si O O O O Si Si O O O O O O O Si Si O O O Si Si Si O O Si O O O Si O O O Si O Hf Hf O Hf O O O Hf O O Hf O O O O O O Hf Hf Hf O O O O Hf O Hf Hf O O Hf Hf O O Hf O Hf Hf O Hf O Hf O Hf O O O O O Hf O O Hf O O O Hf O O O O O O O O O O O Hf O Hf O O Sc Ag O O Ag O O Sc O Sc Sc Sc O Sc O O", "tags": "110110010111001001101111011001000100010100000111100100100011011010001010111222122112212221121211222211121221122221121111221122121121211221221112111111111111111111", "positions_angstrom": [[3.967, 9.748, 11.559], [3.485, 6.684, 10.057], [6.627, 9.704, 5.641], [9.247, 0.18, 10.811], [5.631, 5.711, 12.014], [6.718, 4.893, 7.835], [4.509, 2.993, 8.548], [5.886, 2.932, 9.414], [7.6, 8.615, 7.933], [3.407, 3.071, 12.391], [2.997, 5.694, 14.88], [9.21, 7.555, 9.644], [5.556, 5.339, 5.498], [1.045, 4.351, 6.159], [4.437, 9.848, 10.046], [8.348, 3.036, 8.498], [1.243, 9.675, 5.772], [7.51, 4.824, 10.344], [2.477, 7.293, 11.157], [0.204, 8.68, 6.549], [2.657, 8.849, 11.53], [7.878, 0.544, 13.657], [3.622, 0.681, 12.199], [1.068, 7.299, 10.363], [4.457, 6.346, 7.618], [8.754, 0.541, 12.318], [1.986, 6.785, 14.201], [7.862, 9.688, 6.718], [9.864, 2.401, 6.462], [0.385, 3.654, 11.078], [4.021, 10.445, 8.658], [7.293, 3.114, 6.05], [2.915, 6.08, 5.525], [0.567, 2.528, 10.007], [3.371, 5.82, 8.68], [4.822, 3.277, 6.969], [7.117, 3.914, 9.079], [-0.032, 9.604, 10.742], [1.555, 5.878, 6.414], [7.034, 6.047, 11.349], [3.652, 4.265, 9.098], [3.831, 10.454, 5.538], [1.917, 5.953, 7.996], [3.85, 1.557, 8.747], [6.113, 4.17, 6.496], [2.424, 1.88, 11.953], [7.98, 9.873, 10.156], [8.213, 6.101, 12.506], [5.168, 9.044, 12.33], [1.891, 1.73, 6.39], [5.171, 9.845, 7.676], [1.894, 1.663, 10.452], [8.015, 0.734, 7.207], [0.844, 2.901, 6.895], [5.526, 9.035, 13.906], [9.223, 9.119, 6.04], [2.683, 10.059, 7.822], [0.941, 3.118, 8.508], [0.096, 8.396, 9.68], [7.792, 8.377, 9.522], [2.395, 0.167, 6.336], [2.624, 6.58, 12.618], [7.121, 9.572, 13.9], [8.362, 2.306, 7.028], [1.257, 1.535, 12.984], [4.749, 7.971, 5.619], [0.517, 7.113, 6.157], [4.431, 6.442, 6.004], [6.849, 7.4, 10.402], [0.293, 8.938, 8.156], [9.797, 1.457, 10.017], [5.069, 9.499, 6.077], [9.378, 2.475, 17.259], [8.06, 2.442, 18.958], [3.124, 2.553, 19.15], [3.737, 9.354, 21.245], [4.855, 7.605, 21.534], [6.22, 0.602, 23.006], [9.812, 7.64, 19.476], [3.736, 5.859, 21.245], [4.852, 0.604, 21.531], [4.406, 5.353, 17.145], [9.424, 0.606, 19.333], [7.518, 9.348, 22.634], [3.737, 2.356, 21.243], [2.237, 7.283, 18.375], [8.988, 5.851, 21.246], [6.264, 2.348, 21.048], [8.662, 0.598, 23.056], [3.893, 9.83, 17.183], [0.152, 0.577, 17.619], [2.27, 9.352, 22.638], [3.665, 5.842, 18.859], [3.413, 4.106, 23.058], [8.58, 7.269, 15.294], [9.656, 3.541, 14.6], [8.662, 4.097, 23.055], [4.852, 4.107, 21.531], [8.667, 7.6, 23.062], [7.515, 2.347, 22.632], [3.545, 3.88, 15.993], [6.874, 0.678, 19.152], [2.199, 8.291, 14.786], [2.267, 2.354, 22.633], [7.965, 2.802, 15.481], [0.971, 4.105, 23.007], [8.989, 9.348, 21.245], [3.172, 9.131, 18.927], [7.351, 4.266, 18.768], [10.106, 7.6, 21.537], [10.102, 4.099, 21.532], [1.018, 9.343, 21.054], [7.517, 5.849, 22.634], [7.548, 4.703, 15.344], [7.973, 9.379, 18.947], [3.419, 7.607, 23.064], [5.493, 0.707, 17.661], [9.402, 9.312, 17.365], [4.103, 2.378, 17.436], [3.172, 1.968, 14.974], [6.266, 9.346, 21.05], [6.225, 7.6, 23.008], [9.052, 5.622, 14.267], [7.404, 7.444, 18.674], [6.221, 4.103, 23.006], [2.267, 5.855, 22.637], [4.515, 7.658, 19.419], [1.014, 2.348, 21.05], [1.323, 2.028, 18.341], [0.432, 3.946, 17.756], [6.265, 5.85, 21.049], [1.345, 9.632, 18.242], [1.015, 5.848, 21.052], [9.75, 3.954, 19.47], [2.144, 4.414, 18.675], [3.413, 0.606, 23.056], [8.987, 2.347, 21.242], [4.15, 0.603, 19.389], [0.976, 7.599, 23.013], [0.971, 0.604, 23.007], [6.818, 2.134, 17.046], [8.519, 5.845, 19.073], [5.431, 7.542, 14.47], [10.103, 0.599, 21.532], [0.464, 6.271, 14.188], [1.003, 0.601, 15.795], [4.624, 2.104, 13.647], [6.464, 6.38, 16.664], [8.706, 0.641, 15.053], [4.961, 3.906, 14.552], [9.967, 5.439, 10.548], [6.873, 1.825, 13.835], [9.972, 5.784, 17.578], [4.705, 5.757, 13.684], [4.454, 4.052, 19.54], [0.883, 2.32, 14.682], [0.362, 7.734, 17.858], [8.164, 9.076, 15.764], [6.796, 9.641, 17.171], [2.813, 10.136, 15.426], [4.716, 10.263, 14.601], [1.507, 3.762, 16.065]]}, "run_times": ["melt and quench of 2 cells with the learned potential PET-MAD, 64 runs (162 atoms): 1,986 to 4,595 s each on 4 vCPUs (AMD EPYC, Intel Xeon).", "r²SCAN relaxation, 125 runs (162 atoms): 136 to 668 s each on 16 vCPUs (AMD EPYC, Intel Xeon).", "HSE06 single point, 4 runs (162 atoms): 524 to 683 s each on 16 vCPUs (AMD EPYC)."]}